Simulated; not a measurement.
{"series": "an adatom's exchange into the top layer, as the crystal changes (dopant: In; its sublattice: cation sites; face: (10-10); cover: none)", "what_changes": "the crystal", "about": "These values are gathered from the members' own records, and the series may have further members that aren't given here. A pair of members is compared in the methods that have both. The methods disagree on it if two put it in opposite orders, each by more than any stated margin, and it's otherwise too close to tell if one is within that margin. Signs are counted likewise. A percentage is null where the mean size is within the margin. Agreement between methods doesn't show that they're right.", "quantities": [{"quantity": "the barrier from the lowest earlier minimum on the surface to the saddle, in eV", "methods_and_checks": ["Plane-wave PAW DFT on slabs in the DFT code, with no zero-point terms. A learned potential proposed the structures, r²SCAN+rVV10 converged them, and any other method is a single point on those. This sort of step hasn't been checked against measurements. Where 17 of our saddles' energies from the gas were set against experiments, mostly for small molecules on silicon and metals, r²SCAN+rVV10 was off by 0.38 eV on average (70% of their mean size), and too low in 16. On the same structures the error was 0.30 eV (55%) in rev-vdW-DF2, 0.28 eV (51%) in RPBE. RPBE has no dispersion term, so can put a state that dispersion binds, as it does a large adsorbed molecule, far too high. The methods' agreement is therefore also counted without it."], "members": [{"member": "AlN", "r²SCAN+rVV10": 2.93, "HSE06-D3(BJ)": 3.02, "rev-vdW-DF2": 2.81, "RPBE": 2.8, "ωB97M-V": 3.11}, {"member": "GaN", "r²SCAN+rVV10": 2.0, "HSE06-D3(BJ)": 2.15, "rev-vdW-DF2": 1.91, "RPBE": 1.94}], "agreement": {"margin": 0.03, "all methods but RPBE": {"on_each_member's_sign": {"agree": 2, "disagree": 0}, "on_each_pair's_order": {"agree": 1, "disagree": 0}}, "all methods": {"on_each_member's_sign": {"agree": 2, "disagree": 0}, "on_each_pair's_order": {"agree": 1, "disagree": 0}}, "HSE06-D3(BJ) against r²SCAN+rVV10": {"on_each_member's_sign": {"agree": 2, "disagree": 0}, "on_each_pair's_order": {"agree": 1, "disagree": 0}, "mean_difference": 0.12, "mean_absolute_difference_as_percent_of_the_mean_size": 4.9, "mean_absolute_difference_in_changes_between_members_as_percent_of_their_mean_size": 6.5}, "rev-vdW-DF2 against r²SCAN+rVV10": {"on_each_member's_sign": {"agree": 2, "disagree": 0}, "on_each_pair's_order": {"agree": 1, "disagree": 0}, "mean_difference": -0.105, "mean_absolute_difference_as_percent_of_the_mean_size": 4.3, "mean_absolute_difference_in_changes_between_members_as_percent_of_their_mean_size": 3.2}, "RPBE against r²SCAN+rVV10": {"on_each_member's_sign": {"agree": 2, "disagree": 0}, "on_each_pair's_order": {"agree": 1, "disagree": 0}, "mean_difference": -0.095, "mean_absolute_difference_as_percent_of_the_mean_size": 3.9, "mean_absolute_difference_in_changes_between_members_as_percent_of_their_mean_size": 7.5}}}, {"quantity": "the largest rise on the whole way from the reactants to the products, any desorption included, in eV", "methods_and_checks": ["Plane-wave PAW DFT on slabs in the DFT code, with no zero-point terms. A learned potential proposed the structures, r²SCAN+rVV10 converged them, and any other method is a single point on those. This sort of step hasn't been checked against measurements. Where 17 of our saddles' energies from the gas were set against experiments, mostly for small molecules on silicon and metals, r²SCAN+rVV10 was off by 0.38 eV on average (70% of their mean size), and too low in 16. On the same structures the error was 0.30 eV (55%) in rev-vdW-DF2, 0.28 eV (51%) in RPBE. RPBE has no dispersion term, so can put a state that dispersion binds, as it does a large adsorbed molecule, far too high. The methods' agreement is therefore also counted without it."], "members": [{"member": "AlN", "r²SCAN+rVV10": 2.93, "HSE06-D3(BJ)": 3.02, "rev-vdW-DF2": 2.81, "RPBE": 2.8, "ωB97M-V": 3.11}, {"member": "GaN", "r²SCAN+rVV10": 2.0, "HSE06-D3(BJ)": 2.15, "rev-vdW-DF2": 1.91, "RPBE": 1.94}], "agreement": {"margin": 0.03, "all methods but RPBE": {"on_each_member's_sign": {"agree": 2, "disagree": 0}, "on_each_pair's_order": {"agree": 1, "disagree": 0}}, "all methods": {"on_each_member's_sign": {"agree": 2, "disagree": 0}, "on_each_pair's_order": {"agree": 1, "disagree": 0}}, "HSE06-D3(BJ) against r²SCAN+rVV10": {"on_each_member's_sign": {"agree": 2, "disagree": 0}, "on_each_pair's_order": {"agree": 1, "disagree": 0}, "mean_difference": 0.12, "mean_absolute_difference_as_percent_of_the_mean_size": 4.9, "mean_absolute_difference_in_changes_between_members_as_percent_of_their_mean_size": 6.5}, "rev-vdW-DF2 against r²SCAN+rVV10": {"on_each_member's_sign": {"agree": 2, "disagree": 0}, "on_each_pair's_order": {"agree": 1, "disagree": 0}, "mean_difference": -0.105, "mean_absolute_difference_as_percent_of_the_mean_size": 4.3, "mean_absolute_difference_in_changes_between_members_as_percent_of_their_mean_size": 3.2}, "RPBE against r²SCAN+rVV10": {"on_each_member's_sign": {"agree": 2, "disagree": 0}, "on_each_pair's_order": {"agree": 1, "disagree": 0}, "mean_difference": -0.095, "mean_absolute_difference_as_percent_of_the_mean_size": 3.9, "mean_absolute_difference_in_changes_between_members_as_percent_of_their_mean_size": 7.5}}}, {"quantity": "the reaction energy, in eV", "methods_and_checks": ["Plane-wave PAW DFT on slabs in the DFT code, with no zero-point terms. A learned potential proposed the structures, r²SCAN+rVV10 converged them, and any other method is a single point on those. This sort of step hasn't been checked against measurements. Where 17 of our saddles' energies from the gas were set against experiments, mostly for small molecules on silicon and metals, r²SCAN+rVV10 was off by 0.38 eV on average (70% of their mean size), and too low in 16. On the same structures the error was 0.30 eV (55%) in rev-vdW-DF2, 0.28 eV (51%) in RPBE. RPBE has no dispersion term, so can put a state that dispersion binds, as it does a large adsorbed molecule, far too high. The methods' agreement is therefore also counted without it."], "members": [{"member": "AlN", "r²SCAN+rVV10": 2.21, "HSE06-D3(BJ)": 2.28, "rev-vdW-DF2": 2.17, "RPBE": 2.25, "ωB97M-V": 2.23}, {"member": "GaN", "r²SCAN+rVV10": 0.87, "HSE06-D3(BJ)": 0.87, "rev-vdW-DF2": 0.83, "RPBE": 0.91}], "agreement": {"margin": 0.03, "all methods but RPBE": {"on_each_member's_sign": {"agree": 2, "disagree": 0}, "on_each_pair's_order": {"agree": 1, "disagree": 0}}, "all methods": {"on_each_member's_sign": {"agree": 2, "disagree": 0}, "on_each_pair's_order": {"agree": 1, "disagree": 0}}, "HSE06-D3(BJ) against r²SCAN+rVV10": {"on_each_member's_sign": {"agree": 2, "disagree": 0}, "on_each_pair's_order": {"agree": 1, "disagree": 0}, "mean_difference": 0.035, "mean_absolute_difference_as_percent_of_the_mean_size": 2.3, "mean_absolute_difference_in_changes_between_members_as_percent_of_their_mean_size": 5.2}, "rev-vdW-DF2 against r²SCAN+rVV10": {"on_each_member's_sign": {"agree": 2, "disagree": 0}, "on_each_pair's_order": {"agree": 1, "disagree": 0}, "mean_difference": -0.04, "mean_absolute_difference_as_percent_of_the_mean_size": 2.6, "mean_absolute_difference_in_changes_between_members_as_percent_of_their_mean_size": 0.0}, "RPBE against r²SCAN+rVV10": {"on_each_member's_sign": {"agree": 2, "disagree": 0}, "on_each_pair's_order": {"agree": 1, "disagree": 0}, "mean_difference": 0.04, "mean_absolute_difference_as_percent_of_the_mean_size": 2.6, "mean_absolute_difference_in_changes_between_members_as_percent_of_their_mean_size": 0.0}}}]}